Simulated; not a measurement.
{"formula": "NdB4", "space_group": "P4/mbm", "property": "relaxed structure and ground state", "method": {"name": "HSEsol", "program": "our DFT code", "in_general": "The crystal is relaxed with density functional theory in our DFT code, a plane-wave PAW code, using HSEsol, a hybrid of PBEsol with a quarter of exact exchange at short range, with spin. DFT starts from a learned potential's guess (PET-MAD or PET-OMat) where that lies near the starting structure, and from the starting structure too where the guess goes far. A few collinear magnetic orders are tried wherever a moment survives, and the relaxation keeps the starting symmetry unless such an order lowers it. All this is at 0 K, for perfectly ordered crystals, without zero-point energy, spin–orbit coupling, a Hubbard U or long-range dispersion forces. Here r²SCAN relaxes each crystal first and searches its magnetic orders. HSEsol then relaxes it again on a coarser k-mesh, and its energy is corrected to the usual mesh by the change that r²SCAN shows between the two. In HSE06, where we tested it, that leaves an error of about 2 meV per atom in an insulator, and up to 20 in a metal. Where both functionals give a crystal no moments and a gap of over 0.15 eV, and r²SCAN shows that the coarser mesh displaces its structure, that is corrected in the same way.", "caveats": ["Holding 4f in the core can leave false steps in formation energy against La and Lu, which keep it in the valence. We haven't measured them in HSEsol. A frozen 4f shell overstates the lanthanides' contraction. In our r²SCAN tests against measured cells, insulators' volumes were typically 2% too large with Pr or Nd and 1 to 2% too small with Dy to Tm, against 0.5% too large with Y, La or Lu.", "HSEsol keeps HSE06's screening length, which HSE06's authors chose partly by its agreement with 13 solids' measured band gaps.", "Our PAW files hold the 4f electrons of Nd in the core, as those of a trivalent ion, so its 4f moments and levels are left out unless a method treats that shell by name."]}, "notes": ["Nd is calculated as trivalent, with its 4f electrons held in the core, so their moment and levels are left out. Its PAW file is pslibrary's, regenerated by Quantum ESPRESSO 7.5's atomic code with an added f projector that was set by agreement with VASP.", "Holding 4f in the core can leave false steps in formation energy against La and Lu, which keep it in the valence. We haven't measured them in HSEsol. A frozen 4f shell overstates the lanthanides' contraction. In our r²SCAN tests against measured cells, insulators' volumes were typically 2% too large with Pr or Nd and 1 to 2% too small with Dy to Tm, against 0.5% too large with Y, La or Lu.", "HSEsol began from r²SCAN's result, and ran on a coarser k-mesh. Its energy is corrected to the usual mesh by the change that r²SCAN shows between the two, which in a metal leaves it uncertain by 5 to 20 meV per atom."], "structure": {"cell": {"a": 7.182, "c": 4.085}, "sites": [["Nd", "4g", 0.1826, 0.6826, 0], ["B", "4e", 0, 0, 0.2058], ["B", "4h", 0.4124, 0.9124, 0.5], ["B", "8j", 0.0389, 0.1739, 0.5]], "relaxed_in": "HSEsol", "starting_structure": "a measured one from the Crystallography Open Database", "before_relaxation": {"space_group": "P4/mbm", "cell": {"a": 7.178, "c": 4.1}, "sites": [["Nd", "4g", 0.1831, 0.6831, 0], ["B", "4e", 0, 0, 0.2053], ["B", "4h", 0.4114, 0.9114, 0.5], ["B", "8j", 0.0392, 0.1749, 0.5]]}}, "values": {"volume_Å3_per_atom": 10.54, "density_g_per_cm3": 5.91, "formation_energy_eV_per_atom": -0.633, "band_gap_eV": 0.0, "magnetic_order_without_4f_moments": "none"}, "measured": ["Measured at an unlisted temperature: a = 7.178 Å and c = 4.100 Å (Journal of Alloys and Compounds 316, 4, 2001; COD 1511491). The relaxed volume is 0.2% smaller. In the measured cell, the relaxed fractional coordinates put every atom within 0.01 Å of its measured place."], "notes_on_the_results": {"notes": ["Relaxed NdB₄: space group P4/mbm, 20 atoms in the primitive cell, 10.54 Å³ per atom, 5.91 g/cm³", "Neighbours: Nd has 18 B at 2.76 to 3.10 Å and 5 Nd (1 at 3.71 and 4 at 3.72 Å). B1 has 5 B (1 at 1.68 and 4 at 1.76 Å) and 4 Nd at 2.76 Å. B2 has 3 B (2 at 1.75 and 1 at 1.78 Å) and 6 Nd (4 at 2.90 and 2 at 3.10 Å). B3 has 5 B (1 at 1.75, 2 at 1.76 and 2 at 1.81 Å) and 4 Nd (2 at 2.79 and 2 at 2.86 Å).", "Formation energy: −0.633 eV per atom, from double hcp Nd (space group P6_3/mmc) and α-rhombohedral B (space group R-3m).", "Magnetism: no moments. Nd's 4f moment is left out, since its 4f electrons are held in the core.", "r²SCAN had relaxed the crystal to 10.80 Å³ per atom.", "Band gap (HSEsol): none, so it is a metal."]}, "run_times": {"this_calculation": ["The learned potential PET-OMat, first guess at the structure, which DFT may not use (20 atoms): 8 s on 4 vCPUs (AMD EPYC).", "Our DFT code, r²SCAN single point, 5 runs (20 atoms): from 4 s (54 k-points) to 12 s (160 k-points, spin-polarised, light settings) on 4 vCPUs (AMD EPYC), summing to 46 s.", "Our DFT code, r²SCAN single point (20 atoms, 400 k-points): 9 s on 16 vCPUs (AMD EPYC).", "Our DFT code, r²SCAN relaxation (20 atoms, 180 k-points, 6 steps): 8 s on 16 vCPUs (AMD EPYC).", "Our DFT code, HSEsol relaxation (20 atoms, 54 k-points, 6 steps): 4.0 min on 16 vCPUs (Intel Xeon).", "Together these used 71 vCPU-minutes."]}}